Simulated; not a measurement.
{"formula": "SrCuPdF6", "space_group": "P312", "property": "relaxed structure and formation energy", "method": {"name": "r²SCAN", "program": "dft", "known_error": "On oxides and halides in our tests, it missed measured formation enthalpies by 0.07 eV per atom and volumes by 1% on average. Its competing phases and elements may have used any of our builds. Put on one zero, their energies agreed within 0.13 meV per atom in nine of ten, but about one magnetic run in fifty ended in another state."}, "notes": ["A learned potential took the relaxation's first steps, and DFT finished it. No distortion of lower symmetry was looked for, except any that an order of spins or orbitals brings, so the crystal may be unstable against one.", "The hull is built from a list of measured and predicted phases of these elements, in the same method. Most of those were relaxed by a learned potential and then loosely by DFT, which in a few left the potential's cell as it was.", "In our tests the cohesive energies of 22 transition metals missed by 0.4 eV per atom on average, and a compound carries its elements' errors in proportion.", "Our list of phases has no other structure of this formula, so none was compared.", "Its gap is called direct or indirect in the zone of the magnetic cell, which is twice as large as the crystal's primitive cell and folds its bands.", "r²SCAN can choose the wrong magnetic order, or give one to a crystal that really has none."], "caution": "Some of these results are doubtful; see the notes after them.", "values": {"formation_energy_eV_per_atom": -2.441, "energy_above_hull_meV_per_atom": 66, "cohesive_energy_eV_per_atom": 4.12, "band_gap_eV": 1.16, "gap_is_direct": false, "least_direct_gap_eV": 1.18, "density_g_per_cm3": 4.57, "volume_Å3_per_atom": 15.01, "magnetic_order": "antiferromagnetic", "kind_of_order_is_decided_in_this_method": true, "net_moment_μB_per_formula_unit": 0.0, "dimensions_of_bonding": 3, "is_polar": false, "nearest_neighbours_Å": {"Cu–F": 2.03, "Pd–F": 2.17, "Sr–F": 2.44}, "neighbours": {"Sr": "6 F at 2.44 Å [SrF₆ octahedron, angles 88 to 95°]", "Cu": "6 F at 2.03 Å [CuF₆ octahedron, angles 86 to 92°]", "Pd": "6 F at 2.17 Å [PdF₆ octahedron, angles 79 to 96°]", "F": "1 Cu at 2.03 Å, 1 Pd at 2.17 Å (Cu–F–Pd 98°) and 1 Sr at 2.44 Å"}, "shortest_distances_of_other_pairs_Å": {"Cu–Pd": 3.17}, "lowest_mixture_of_other_formulas": [{"formula": "SrCuF4", "space_group": "I4/mcm", "share_of_atoms": 0.667, "formation_energy_eV_per_atom": -3.055, "structure_is_from": "the Materials Project"}, {"formula": "PdF2", "space_group": "Pa-3", "share_of_atoms": 0.333, "formation_energy_eV_per_atom": -1.412, "structure_is_from": "the Materials Project"}], "energy_above_that_mixture_meV_per_atom": 66}, "structure": {"cell": {"a": 5.489, "c": 5.177}, "sites": [["Sr", "1a", 0, 0, 0], ["Cu", "1d", "1/3", "2/3", 0.5], ["Pd", "1f", "2/3", "1/3", 0.5], ["F", "6l", 0.0204, 0.3657, 0.282]], "relaxed_in": "r²SCAN", "before_relaxation": {"source": "a calculated one from the Alexandria database", "space_group": "P312", "cell": {"a": 5.559, "c": 5.223}, "sites": [["Sr", "1a", 0, 0, 0], ["Cu", "1d", "1/3", "2/3", 0.5], ["Pd", "1f", "2/3", "1/3", 0.5], ["F", "6l", 0.0207, 0.3649, 0.2811]]}}, "notes_on_the_results": {"notes": ["Through its 6 F, Sr shares corners with 6 Cu and 6 Pd. Through its 6 F, Cu shares edges with 3 Pd, and corners with 6 Sr. Through its 6 F, Pd shares edges with 3 Cu, and corners with 6 Sr.", "The formation energy is relative to fcc Sr (ferromagnetic in r²SCAN, unlike the real metal; the moments lower that metal by about 8 meV per Sr atom), fcc Cu, fcc Pd (ferromagnetic in r²SCAN, unlike the real metal; the moments lower that metal by about 10 meV per Pd atom) and F₂ molecules.", "The PdF₂ in the mixture lies 2 meV per atom below its usual form, which is in space group P4_2/mnm (COD 2310524).", "In its magnetic order, a distortion strains the crystal by up to 2.3% and shifts atoms by up to 0.09 Å, which is averaged out in the structure that is given. Before that averaging, Cu has 6 F (2 at 1.90, 2 at 2.09 and 2 at 2.10 Å); Pd has 6 F (4 at 2.16 and 2 at 2.21 Å).", "Without a U, the gap in r²SCAN of a compound with moments on an open d shell can be several times too narrow."]}, "run_times": {"relaxation_and_ground_state": ["The learned potential PET-MAD, first guess at the structure, which DFT may not use (9 atoms): 13 s on 4 vCPUs (Intel Xeon).", "r²SCAN single point, 5 runs (9 atoms, spin-polarised): from 18 s (150 k-points, light settings) to 29 s (252 k-points, light settings) on 4 vCPUs (AMD EPYC), summing to 2.1 min.", "r²SCAN single point, 3 runs (spin-polarised): from 13 s to 38 s (both of those: 18 atoms, 144 k-points, light settings) on 16 vCPUs (AMD EPYC), summing to 83 s.", "r²SCAN relaxation (9 atoms, 324 k-points, spin-polarised, 7 steps): 72 s on 16 vCPUs (AMD EPYC).", "r²SCAN single point, 5 runs (9 atoms, light settings): from 11 s (252 k-points) to 19 s (150 k-points, spin-polarised) on 4 vCPUs (AMD EPYC), summing to 84 s.", "r²SCAN single point, 7 runs (spin-polarised): from 11 s (9 atoms, 300 k-points) to 24 s (18 atoms, 144 k-points, light settings) on 16 vCPUs (AMD EPYC), summing to 2.4 min.", "r²SCAN relaxation, 2 runs (spin-polarised): 24 s (9 atoms, 128 k-points, 10 steps) and 35 s (18 atoms, 81 k-points, 8 steps) on 16 vCPUs (AMD EPYC).", "r²SCAN single point, 4 runs (18 atoms, 144 k-points, spin-polarised): from 15 s (light settings) to 23 s on 16 vCPUs (AMD EPYC), summing to 75 s.", "r²SCAN relaxation (18 atoms, 144 k-points, spin-polarised, 5 steps): 40 s on 16 vCPUs (AMD EPYC).", "r²SCAN single point with band energies, 2 runs (18 atoms, 144 k-points, spin-polarised): 31 s (bands at 44 k-points) and 57 s (bands at 110 k-points) on 16 vCPUs (AMD EPYC).", "Together these used 2.7 vCPU-hours."]}}